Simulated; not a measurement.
{"formula": "Sc4GaSbO", "space_group": "Cmcm", "property": "Bader charges", "method": {"name": "r²SCAN, with Bader's analysis of the density", "program": "our DFT code", "known_error": "In our tests on over 100 crystals, our DFT code's and VASP's mean charges of an element differed by 0.01 e in the median, and by about 0.3 e at most, in perchlorates, where our DFT code's match a calculation with all the electrons."}, "notes": ["A Bader charge is not an oxidation state: in a salt it's usually smaller, and in an alloy it also counts how the atoms share the space.", "Our own script averages the atoms' charges, and gives any maximum of the density on a bond between two like atoms of a non-metal or metalloid to those atoms.", "Electrons between the atoms, as in an electride, count as an atom's unless the density has a maximum there.", "The values leave out spin–orbit coupling."], "caution": "The crystal's structure or ground state is in some doubt; see the notes after the results.", "structure": {"cell": {"a": 5.971, "b": 15.127, "c": 5.979}, "sites": [["Sc", "4c", 0, 0.0741, 0.25], ["Sc", "4c", 0, 0.4133, 0.25], ["Sc", "8d", 0.25, 0.25, 0], ["Ga", "4c", 0, 0.886, 0.25], ["Sb", "4c", 0, 0.6066, 0.25], ["O", "4c", 0, 0.2533, 0.25]], "relaxed_in": "r²SCAN", "starting_structure": "a calculated one from the Alexandria database"}, "values": {"mean_charges_e": {"Sc": 1.45, "Ga": -2.22, "Sb": -2.06, "O": -1.53}, "mean_basin_volumes_Å3": {"Sc": 12.4, "Ga": 34.8, "Sb": 38.5, "O": 12.1}}, "ground_state": {"method": "r²SCAN", "program": "our DFT code", "energy_above_hull_meV_per_atom": 81, "magnetic_order": "ferromagnetic"}, "notes_on_the_results": {"notes": ["The remaining notes are on the crystal's structure and ground state.", "DFT often gives a metal weak moments that the real one lacks, so this one's may not be real."]}, "run_times": {"this_property": ["Our DFT code, r²SCAN single point with Bader charges (14 atoms, 480 k-points, spin-polarised): 1.8 min on 16 vCPUs (Intel Xeon)."]}}